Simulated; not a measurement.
{"formula": "Pd2CuZn", "space_group": "P4/mmm", "property": "electric field gradients and quadrupole couplings", "method": {"name": "r²SCAN", "program": "our DFT code", "known_error": "In our tests on 74 crystals, 83 quadrupole couplings of various elements lay typically 10% from the measured ones, and within 25% four times in five, though small ones can be far off."}, "notes": ["The gradients are for atoms at rest. Vzz is the tensor's principal value of largest size. A coupling is the size of eQVzz/h, for the isotope's tabulated quadrupole moment Q (Stone, IAEA, INDC(NDS)-0833, 2021).", "The gradient at Pd is what is left of large parts that cancel. In our repeats of gradients over 0.3 × 10²¹ V/m² that passed our other checks, our DFT code's and VASP's sizes differed by over a quarter at 3 of 36 sites of Pd and 12 of 55 of Pt."], "caution": "Some of these results are doubtful; see the notes after them.", "values": {"sites": {"Pd": {"Vzz_1e21_V_per_m2": 2.44, "asymmetry": 0.9, "isotope": "105Pd", "quadrupole_coupling_size_MHz": 39.0, "highest_NQR_line_MHz": 10.5}, "Cu": {"Vzz_1e21_V_per_m2": -0.5, "asymmetry": 0.0, "Vzz_axis": "along c", "isotope": "63Cu", "quadrupole_coupling_size_MHz": 2.67, "highest_NQR_line_MHz": 1.34}, "Zn": {"Vzz_1e21_V_per_m2": 0.41, "asymmetry": 0.0, "isotope": "67Zn", "quadrupole_coupling_size_MHz": 1.2, "highest_NQR_line_MHz": 0.359}}}, "structure": {"cell": {"a": 4.238, "c": 3.008}, "sites": [["Pd", "2e", 0, 0.5, 0.5], ["Cu", "1a", 0, 0, 0], ["Zn", "1c", 0.5, 0.5, 0]], "relaxed_in": "r²SCAN", "starting_structure": "a calculated one from the Open Quantum Materials Database"}, "ground_state": {"method": "r²SCAN", "program": "our DFT code", "energy_above_hull_meV_per_atom": 9, "magnetic_order": "none"}, "notes_on_the_results": {"notes": ["By Löwdin's projections, Cu's d orbitals hold 9.80 electrons, and dxy + dx²−y² − (dxz + dyz)/2 − dz² is −0.01, with z along the axis of Vzz. These counts move charge from anions to cations, so they compare only between sites with like neighbours, and to about 0.03 electron. A positive imbalance makes Vzz more positive, but uneven p orbitals, which aren't counted, often outweigh it.", "At Pd and Zn, a coarser mesh of k-points may change the gradient by up to a quarter, or by 0.04 × 10²¹ V/m² where it is small.", "Where the asymmetry is near 1, Vzz's sign and axis say little.", "The remaining notes are on the crystal's structure and ground state.", "The crystal lies 9 meV per atom above another structure of this formula, one from the Materials Project in space group Fm-3m."]}, "run_times": {"this_property": ["Our DFT code, r²SCAN single point with electric field gradients (4 atoms, 17,576 k-points): 18 s on 16 vCPUs (AMD EPYC).", "Our DFT code, r²SCAN single point with electric field gradients (4 atoms, 7,056 k-points): 29 s on 4 vCPUs (AMD EPYC).", "Our DFT code, r²SCAN single point (4 atoms, 3,630 k-points): 30 s on 4 vCPUs (Intel Xeon).", "Together these used 8.7 vCPU-minutes."]}}